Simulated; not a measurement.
{"fragment": "Al(C2H5)3", "formula": "AlC6H15", "covered_by": "N(CH3)2*, 4 in the cell, or 2.9 a nm²", "face": "Al₃Ti(110)", "about": "Part of a network of reactions for the thermal atomic layer deposition of Al3Ti on itself. The slab was cut from the crystal at rev-vdW-DF2's lattice (a = 3.833, c = 8.610 Å), and is 8.1 Å thick, with its lowest 57% of atoms held and Al outermost. In rev-vdW-DF2 it had the lowest surface energy of 23 endings of 9 low-index faces that aren't polar, each in its smallest cell, at chemical potentials midway between those of the film's equilibria with its two neighbouring solids. In rev-vdW-DF2's tests of this slab with Cl, CO and an adatom, a finer k-mesh than the energies' moved an energy of adsorption by up to 0.03 eV (1.9%), a wider cell (where the site was the same) by 0.007 eV (0.5%), and more held layers by 0.07 eV (4.5%), where the percentages are of those energies' mean size.", "method": "Plane-wave PAW DFT in our DFT code. rev-vdW-DF2 made the structures and vibrations, from starts that learned potentials proposed, and r²SCAN+rVV10, optB88-vdW and RPBE are single points on those structures. optB88-vdW is close kin to rev-vdW-DF2, so their agreement shows little. RPBE has no dispersion, so it binds large fragments too weakly, to the slab and to each other. A star marks what is adsorbed. Energies are electronic, with no zero-point energy unless they say so. PET-MAD ran with D3 dispersion. The slab is Al66Ti18, with its lowest 48 atoms held, in a cell of 1.40 nm² by 27.5 Å, with a dipole correction. Its k-mesh is 2×2 shifted for structures and 3×3 shifted for energies, which are extrapolated from a Gaussian smearing of 0.2 eV. Each energy had a search for lower electronic states. rev-vdW-DF2's also tested for a magnet, and the other methods have spin only where it found one. In a bond or a structure the slab's atoms are marked (s) and the layer's (l), and z is from the slab's highest atom under the layer alone. Atoms count as bonded within 1.22 times the sum of their covalent radii plus 0.1 Å, and hollows of different stacking aren't told apart. Wavenumbers are with the slab held still, so by the reduced mass the stretch of a bond to one of its atoms is too low, by up to about half where that atom is much the lighter. The layer is held still too, so the stretch of a heavy atom's bond to one of its light atoms can be several times too low. The layer's copies are spectators, and whatever the equation names is added to them. Every structure has that same count, which stay whole on the slab but are arranged anew, and its energy is taken against the layer alone, as its own search arranged it, which needn't be the lowest way. What is added can squeeze the spectators into the rest of a small cell, which can cost more than on a wide face at this coverage. Only a metal atom that is added, bare or in a complex, may bond to spectators, and not if one of its ligands is their like. Any other bond to one counts as another species, and so as another step. Whether such a layer would form, or last at a process's temperature, isn't tested here.", "the_layer_alone_in_rev-vdW-DF2": {"copies_by_their_bonds": {"N to 2 Al": 4}}, "known_errors": ["Against 9 binding energies of H, O and small molecules on Ru, Rh and Ir, derived from measurements, the mean absolute error was 0.33 eV (29% of the mean size) in rev-vdW-DF2, 0.49 (43%) in r²SCAN+rVV10, 0.33 (29%) in optB88-vdW and 0.29 (25%) in RPBE. In rev-vdW-DF2, all of them were too strong. RPBE's error is mostly that of NH₃ and two alkanes, which it binds too weakly or not at all. In rev-vdW-DF2, 7 differences between them of over 0.2 eV (0.61 on average) were 25% off, and 100% had the right sign. So rev-vdW-DF2 missed our pass mark (0.2 eV and 25%, with differences under 50% off and 85% right in sign). Trends between faces are barely tested. No measured case had a halogen, a precursor or a large ligand, or was on Mo or a compound.", "In all 26 whole reactions that were checked against tabulated enthalpies (of metal halides, carbonyls and RuO₄), all four methods put the way from the gaseous precursor to the film too far uphill, by a mean 1.6 to 1.9 eV a molecule (47% to 57% of the mean size). Their spread doesn't show this error, and how it's shared among the steps is unknown.", "That check is of clean faces. Among spectators only two values were checked, water's binding among O on Ru and CO's barrier to burning among O on Rh (with 0.44 of a layer, against the measured 0.5), and the mean absolute error was 0.18 eV (20% of the mean size) in rev-vdW-DF2, 0.33 (37%) in r²SCAN+rVV10, 0.18 (21%) in optB88-vdW and 0.27 (30%) in RPBE. These are too few for a pass.", "A lower arrangement may exist. A fragment that is no step's reactant has seldom had such a start.", "Of 161 random states and tops on covered faces, a search twice as long from another seed found one lower by over 0.1 eV for 29 (18%), by 1.12 eV at most, and only a higher one for 25. It found one for 1 of the 2 that had none.", "In 14 random cases with no spin in the narrower cells, VASP's r²SCAN+rVV10 gave the saddles' heights over their two ends within 0.008 eV of this program's on average (1.0% of their mean size), and 0.04 eV at worst."], "search": "The learned potential PET-MAD relaxed 56 starts, and then 72 changes to the lowest. The starts brought the free molecule down onto the layer or into a hole in it, or took its poses from the clean face, so a lower form may lie behind a barrier. Some were set aside, as it broke up (8 starts); one of the slab's atoms left its site (1 start). Another learned potential relaxed the lowest again. DFT relaxed 6 of the proposed structures.", "reaction": "Al(C2H5)3(g) → Al(C2H5)3*", "its_energy_eV": {"covered": {"rev-vdW-DF2": -0.76, "r²SCAN+rVV10": -0.84, "optB88-vdW": -0.96, "RPBE": 0.97, "range": "1.93 eV, 219% of their mean size (0.20 eV without RPBE)", "signs": "differ, but only by RPBE's"}}, "entrance": "PET-MAD pressed the molecule through the layer onto the slab and lifted it off in several ways, and DFT relaxed only the highest point of the lowest one or two, with the height of its centre held and springs that keep its bonds from stretching far, which can raise it. A point whose layer then moved by over 0.8 Å is passed over, so the easiest way in may be lower. It lay 3.7 Å from the slab, and at -0.26 eV against the free molecule in rev-vdW-DF2. So no clear barrier over the gas was seen, but the potential may hide one further in.", "in_rev-vdW-DF2": {"bonded": "Al to 1 Al", "bonds_to_the_slab_Å": {"Al1–Al(s)": [3.13]}, "own_bonds_Å": {"Al1–C2": 2.0, "C2–C5": 1.54, "Al1–C9": 2.03, "C9–C12": 1.54, "Al1–C16": 2.01, "C16–C19": 1.54}, "bader_charge_e": -0.26, "bader_charges_e": {"Al1": 2.04, "C2": -0.63, "C5": 0.02, "C9": -0.62, "C12": 0.03, "C16": -0.63, "C19": 0.02}, "work_function_eV": {"the_layer_alone": 3.23, "with_it": 3.62}, "wavenumbers_cm-1": "46 56 71 71 80 91 106 119 123 140 146 163 176 212 221 254 288 297 473 554 577 583 606 648 889 893 909 915 926 929 953 959 982 1149 1153 1156 1209 1213 1217 1348 1355 1358 1387 1391 1400 1434 1440 1443 1446 1451 1453 2873 2890 2897 2902 2913 2916 2935 2936 2944 2952 2965 2973 2979 2990 3018", "to_the_nearest_spectators_Å": ["H3–H(l) 2.03", "H4–H(l) 2.07", "H10–H(l) 2.35"], "structure_Å": "Al1 0.00 0.00 2.61; C2 -1.50 -1.24 3.10; H3 -1.31 -2.22 2.64; H4 -2.48 -0.90 2.71; C5 -1.58 -1.40 4.63; H6 -1.71 -0.44 5.15; H7 -0.66 -1.86 5.03; H8 -2.41 -2.06 4.94; C9 1.70 -0.84 3.32; H10 1.48 -1.93 3.37; H11 2.58 -0.76 2.67; C12 2.06 -0.35 4.74; H13 1.22 -0.46 5.44; H14 2.92 -0.91 5.17; H15 2.34 0.72 4.74; C16 -0.44 1.89 3.16; H17 0.01 2.63 2.48; H18 0.04 2.06 4.14; C19 -1.95 2.16 3.28; H20 -2.18 3.20 3.57; H21 -2.47 1.97 2.32; H22 -2.42 1.50 4.03; Al(s) -1.25 -1.03 -0.06; H(l) -2.66 -3.44 1.75; H(l) -4.26 0.13 2.91; H(l) 1.61 -4.20 2.81"}, "notes": ["On the clean face it relaxed to Al(C2H5)* + 2 C2H5*."], "doubts": ["Some of these results are doubtful; see the notes after them."], "notes_on_the_results": {"doubts": ["On PET-MAD 8 of 56 starts of Al(C2H5)3* broke up, so it may split where it reaches the slab, as most of those starts put it in a ready hole in the layer. Its state is only the lowest that stayed whole."]}, "run_times": ["a search for a fragment's layers with the learned potential PET-MAD (174 atoms): 5,195 s on 16 vCPUs (AMD EPYC).", "anneals by molecular dynamics, and relaxations with a learned potential, and not DFT (120 atoms): 124 s on one shared H100.", "relaxations with a learned potential, and not DFT, 2 runs (120 to 142 atoms): 2 s each on one shared H100.", "rev-vdW-DF2 relaxation of a slab in our DFT code, 10 runs (120 to 142 atoms): 70 to 240 s each on 16 vCPUs (AMD EPYC, Intel Xeon).", "rev-vdW-DF2 single point on a slab in our DFT code, with a search for lower electronic states, 8 runs (120 to 142 atoms): 46 to 819 s each on 16 vCPUs (AMD EPYC, Intel Xeon).", "a search for a fragment's poses with the learned potential PET-MAD (106 atoms): 2,169 s on 16 vCPUs (AMD EPYC).", "a search for a fragment's poses among spectators with the learned potential PET-MAD (142 atoms): 1,598 s on 16 vCPUs (AMD EPYC).", "r²SCAN+rVV10 single point on a slab in our DFT code, with a search for lower electronic states, 4 runs (120 to 142 atoms): 147 to 326 s each on 16 vCPUs (AMD EPYC, Intel Xeon).", "optB88-vdW single point on a slab in our DFT code, with a search for lower electronic states, 4 runs (120 to 142 atoms): 50 to 85 s each on 16 vCPUs (AMD EPYC, Intel Xeon).", "RPBE single point on a slab in our DFT code, with a search for lower electronic states, 4 runs (120 to 142 atoms): 34 to 69 s each on 16 vCPUs (AMD EPYC, Intel Xeon).", "rev-vdW-DF2 force constants of an adsorbate by finite differences in our DFT code, 4 runs (142 atoms): 339 to 718 s each on 16 vCPUs (AMD EPYC, Intel Xeon).", "rev-vdW-DF2 relaxation with a molecule's height held in our DFT code, with the learned potential PET-MAD choosing the steps, 2 runs (142 atoms): 86 to 365 s each on 16 vCPUs (Intel Xeon)."]}